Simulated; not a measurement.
{"formula": "MnCrVSe4", "space_group": "Cm", "property": "lattice thermal conductivity", "of": {"temperature_K": 600}, "method": {"name": "the phonons' Boltzmann equation with three-phonon, four-phonon and isotope scattering but none by electrons or spins, and wave-like tunnelling between branches, on forces from r²SCAN", "program": "The DFT code, phono3py 4.13 and FourPhonon 1.3, with our own scripts for the force constants", "known_error": "In our test on six metals, against the lattice's part in published calculations that have the electrons' scattering, three came within 15% and three were about 2 to 4 times too high, and four carbides and nitrides that we checked for their high values were 4 to 9 times too high."}, "notes": ["The crystal is taken as perfectly ordered, and any mixing of its elements on one kind of site, as in a solid solution, would usually lower the conductivity, and greatly if their masses differ widely.", "The conductivity is a mean over directions, for the perfect lattice as it is at 0 K, whether or not that survives to this temperature.", "The force constants were fitted to the forces in 206 randomly displaced supercells, without the long-range forces of Born charges, which need a gap.", "The forces are those of the ferromagnetic state that was calculated, at 0 K. Heat that the spins carry is left out, and so is their scattering of phonons. That scattering would lower the lattice's part, above all where the spins are disordered.", "In r²SCAN the crystal has no gap, or one of under 0.1 eV. Heat that electrons carry, which is most of a good metal's, is left out, and so is their scattering of phonons. In our test, InAs, InSb and black phosphorus, whose calculated gaps are under 0.1 eV, came within 13% of their measured conductivities. Cu, TiC and θ-TaN came within 15% of the lattice's part in published calculations that have that scattering, but W was 4 times as high. Al was about 2 to 3.5 times as high as published even without it. TiN, HfN, TaC and NbC, which were checked for their high values, were 4 to 9 times as high as published lattice parts.", "The strongest bonds set the cubic forces' share, which says little of a loosely held atom.", "The carriers' medians are weighted by the heat that each mode carries, and that of the free path needn't be the product of the other two. These medians follow whichever modes still carry the heat, so more scattering can raise them.", "Branches are counted from the lowest at each wavevector.", "The phonons' mesh has 1,530 wavevectors, and a listed mode's share of the heat is that of all its equivalent wavevectors together. The modes nearest Γ also stand for the longer waves that the mesh misses, so their shares, and those of the lowest frequencies, depend on the mesh.", "Tunnelling between branches is in the conductivity, and is left out of the shares of the heat and of the medians.", "An element's sites are numbered in the order in which the structure lists them.", "The heat capacity and the diffusivity too are the vibrations' alone.", "The supercells' electrons are smeared by 0.2 eV, which weakens any anomaly that comes from the Fermi surface.", "Wavevectors q are in the reciprocal axes of the conventional cell.", "The remaining notes are on the crystal's structure and ground state.", "Without a U, r²SCAN can turn an insulating sulfide or selenide with moments into a metal, as r²SCAN did GaV₄S₈ in our tests, though most such metals had no gap in HSE06 either.", "r²SCAN can give a metal moments that are too large, or that the real one lacks, and can choose the wrong order."], "caution": "The crystal's structure or ground state is in some doubt; see the notes after the results.", "structure": {"cell": {"a": 13.239, "b": 3.697, "c": 6.495, "beta": 116.86}, "sites": [["Mn", "2a", 0, 0, 0], ["Cr", "2a", 0.2678, 0, 0.2913], ["V", "2a", 0.5401, 0, 0.588], ["Se", "2a", 0.1522, 0, 0.8429], ["Se", "2a", 0.3859, 0, 0.7244], ["Se", "2a", 0.6349, 0, 0.3112], ["Se", "2a", 0.9021, 0, 0.274]], "relaxed_in": "r²SCAN", "starting_structure": "a calculated one from the Open Quantum Materials Database"}, "values": {"conductivity_W_per_m_K": 1.6, "conductivity_by_axis_W_per_m_K": {"a": 1.6, "b": 1.9, "c": 1.4}, "principal_conductivities_W_per_m_K": [1.3, 1.7, 1.9], "isotopically_pure_conductivity_W_per_m_K": 1.6, "conductivity_in_100_nm_grains_W_per_m_K": 1.4, "conductivity_by_axis_within_one_100_nm_grain_W_per_m_K": {"a": 1.3, "b": 1.7, "c": 1.1}, "frequency_below_which_heat_is_carried_in_100_nm_grains_cm-1": {"50%": 62, "90%": 125}, "percent_of_heat_by_the_lowest_three_branches_in_100_nm_grains": 76, "lattice_thermal_diffusivity_mm2_per_s": 0.81, "isochoric_heat_capacity_MJ_per_m3_K": 2.02, "heat_carriers": {"median_free_path_nm": 9.5, "median_speed_km_per_s": 2.3, "median_lifetime_ps": 4.0, "percent_of_heat_capacity_that_carries_half_the_heat": 1.6}, "frequency_below_which_heat_is_carried_cm-1": {"50%": 55, "90%": 118}, "percent_of_heat_by_frequency_cm-1": {"0 to 20": 6, "20 to 40": 26, "40 to 60": 23, "60 to 80": 19, "80 to 100": 10, "100 to 120": 7, "120 to 140": 4, "140 to 160": 2, "over 160": 3}, "percent_of_heat_by_branch": {"1": 23, "2": 27, "3": 29, "4": 3, "5": 3, "6": 3, "7 to 21": 11}, "modes_that_carry_the_most_heat": [{"branch": 3, "at": "q = (1/5, 0, 0)", "equivalent_wavevectors": 2, "frequency_cm-1": 25, "speed_km_per_s": 4.4, "lifetime_ps": 39, "percent_of_heat": 3.5}, {"branch": 3, "at": "q = (0, 0, 1/9)", "equivalent_wavevectors": 2, "frequency_cm-1": 30, "speed_km_per_s": 4.6, "lifetime_ps": 19, "percent_of_heat": 2.1}, {"branch": 3, "at": "q = (0, 1/17, 0)", "equivalent_wavevectors": 2, "frequency_cm-1": 25, "speed_km_per_s": 4.6, "lifetime_ps": 20, "percent_of_heat": 1.9}, {"branch": 3, "at": "q = (1/5, 1/17, −1/9)", "equivalent_wavevectors": 4, "frequency_cm-1": 37, "speed_km_per_s": 4.2, "lifetime_ps": 11, "percent_of_heat": 1.6}, {"branch": 3, "at": "q = (1/5, 0, −1/9)", "equivalent_wavevectors": 2, "frequency_cm-1": 28, "speed_km_per_s": 4.4, "lifetime_ps": 12, "percent_of_heat": 1.1}, {"branch": 2, "at": "q = (1/5, 0, −1/9)", "equivalent_wavevectors": 2, "frequency_cm-1": 16, "speed_km_per_s": 2.5, "lifetime_ps": 32, "percent_of_heat": 1.0}, {"branch": 3, "at": "q = (1/5, 1/17, 0)", "equivalent_wavevectors": 4, "frequency_cm-1": 36, "speed_km_per_s": 4.4, "lifetime_ps": 6.1, "percent_of_heat": 1.0}, {"branch": 1, "at": "q = (1/5, 1/17, 0)", "equivalent_wavevectors": 4, "frequency_cm-1": 18, "speed_km_per_s": 2.5, "lifetime_ps": 19, "percent_of_heat": 1.0}], "heat_capacity_weighted_anharmonic_linewidth_percent_of_frequency": 3.9, "cubic_forces_at_classical_thermal_displacements_percent_of_harmonic": 27, "four_phonon_percent_of_heat_carrying_phonons_scattering": 10, "tunnelling_percent_of_conductivity": 12}, "ground_state": {"method": "r²SCAN", "program": "dft", "energy_above_hull_meV_per_atom": 61, "magnetic_order": "ferromagnetic"}, "notes_on_the_results": {"notes": ["The direction of the lowest principal value lies 10° from c.", "The conductivity would be 11% higher without four-phonon scattering, and unchanged in the relaxation-time approximation.", "Our own correction for the longest sound waves, which phono3py's mesh samples poorly, gives 8% of the conductivity.", "The grains' walls are taken to scatter every phonon. The conductivity in grains includes 0.20 W/(m K) of tunnelling, which was calculated again with the walls' scattering added to the modes' widths. The values by axis within one grain include tunnelling.", "Tunnelling isn't calculated again for the mean values without four-phonon scattering and with one isotope of each element, but is held at 0.20 W/(m K).", "By the fitted force constants, the lowest optical mode at Γ is 84 cm⁻¹, moving the atoms mostly along b, with 55% of its kinetic energy on Se (36% on Se2 and 13% on Se1), 32% on Mn and 12% on V; and the lowest mode of the waves that double the cell, at q = (1, 0, 1/2), is 50 cm⁻¹, moving the atoms mostly along b, with 61% of its kinetic energy on Se (29% on Se2 and 18% on Se1), 20% on Mn and 11% on V. A mode can be low because its atoms are heavy, so these shares needn't show which atom is held most loosely.", "A separate calculation of its harmonic spectrum, by frozen waves, found no imaginary mode at its own wavevectors.", "The remaining notes are on the crystal's structure and ground state.", "The crystal's relaxation moved far from the starting structure."]}, "run_times": {"this_property": ["Drawing of randomly displaced supercells: 1 s on 4 vCPUs (Intel Xeon).", "r²SCAN single point, 210 runs (spin-polarised): from 23 s (21 atoms, 36 k-points) to 2.4 min (35 atoms, 60 k-points) on 16 vCPUs (AMD EPYC), summing to 3.2 h.", "phono3py and FourPhonon, phonon Boltzmann transport with three-phonon scattering and randomly sampled four-phonon processes, after a fit of force constants to given forces (7 atoms, 1,530 three-phonon q-points): 7.2 min on 16 vCPUs (AMD EPYC).", "Together these used 53 vCPU-hours."]}}